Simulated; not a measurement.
{"formula": "Li2NiO3", "space_group": "C2/m", "property": "Seebeck coefficient against doping and temperature", "of": {"carriers": "electrons"}, "method": {"name": "Boltzmann equation at a constant relaxation time, on r²SCAN+U's bands with spin–orbit coupling", "program": "The DFT code and BoltzTraP2 26.3.1", "known_error": "In our only tests with gaps over 1 eV in r²SCAN, on three oxides and TiCoSb, whose gaps reach 2.2 eV, it fell short of all 14 measured coefficients, typically by a third."}, "notes": ["BoltzTraP2 interpolated the bands from 317 k-points that symmetry leaves distinct, and misses further points near the edges by about 1 meV.", "Each mass is that of one parabolic band with as many electrons and the same conductivity or Seebeck coefficient.", "The values without an axis are for grains of all orientations side by side. In so low a symmetry the axes are the conductivity's principal ones, which are found anew at each doping and temperature.", "While one sign of carrier conducts, the coefficient depends on how the relaxation time changes with energy, and not on its length. The second set of values has scattering in proportion to the density of states, which in doped crystals missed measurements by more, nearly always falling short, and sometimes had the wrong sign.", "Doping only moves the Fermi level in the static crystal's bands, which is crude at 10²¹ per cm³. Phonon drag and polarons are left out, and whether the crystal can be so doped or so heated isn't calculated.", "The remaining notes are on the crystal's structure and ground state.", "In a compound of low-spin Fe, Co or Ni without moments, the gap in r²SCAN+U can be too wide as well as too narrow."], "caution": "Some of these results are doubtful; see the notes after them.", "structure": {"cell": {"a": 4.838, "b": 8.369, "c": 4.943, "beta": 109.28}, "sites": [["Li", "2a", 0, 0, 0], ["Li", "2d", 0, 0.5, 0.5], ["Li", "4g", 0, 0.3374, 0], ["Ni", "4h", 0, 0.1669, 0.5], ["O", "4i", 0.2185, 0, 0.725], ["O", "8j", 0.2469, 0.1787, 0.2781]], "relaxed_in": "r²SCAN+U (U = 2.4 eV on Ni)", "starting_structure": "a calculated one from the Materials Project"}, "values": {"net_doping_per_cm3": [1e+18, 1e+19, 1e+20, 1e+21], "seebeck_coefficient_microvolt_per_K": {"300 K": [-639, -441, -250, -108], "600 K": [-765, -567, -372, -196], "900 K": [-830, -634, -437, -247]}, "seebeck_coefficient_with_scattering_by_density_of_states_microvolt_per_K": {"300 K": [-568, -371, -181, -30], "600 K": [-670, -472, -276, -99], "900 K": [-738, -542, -344, -158]}, "seebeck_coefficient_by_axis_microvolt_per_K": {"best conducting": {"300 K": [-645, -447, -256, -111], "600 K": [-767, -569, -373, -195], "900 K": [-829, -632, -435, -245]}, "second": {"300 K": [-639, -442, -250, -101], "600 K": [-754, -556, -360, -182], "900 K": [-815, -619, -421, -231]}, "third": {"300 K": [-619, -421, -229, -107], "600 K": [-778, -580, -386, -225], "900 K": [-856, -660, -463, -275]}}, "conductivity_over_relaxation_time_1e18_per_ohm_m_s": {"300 K": [0.015, 0.14, 1.4, 11], "600 K": [0.011, 0.11, 1.1, 9.4], "900 K": [0.0083, 0.082, 0.82, 7.6]}, "conductivity_over_relaxation_time_by_axis_1e18_per_ohm_m_s": {"best conducting": {"300 K": [0.024, 0.24, 2.3, 20], "600 K": [0.018, 0.18, 1.8, 16], "900 K": [0.014, 0.14, 1.4, 13]}, "second": {"300 K": [0.012, 0.12, 1.2, 9.7], "600 K": [0.0087, 0.087, 0.85, 7.4], "900 K": [0.0063, 0.063, 0.62, 5.7]}, "third": {"300 K": [0.0077, 0.076, 0.72, 4.6], "600 K": [0.0053, 0.053, 0.52, 4.6], "900 K": [0.0045, 0.045, 0.45, 4.3]}}, "undoped_seebeck_coefficient_microvolt_per_K": {"900 K": -375}, "undoped_seebeck_coefficient_with_scattering_by_density_of_states_microvolt_per_K": {"900 K": -435}, "undoped_seebeck_coefficient_by_axis_microvolt_per_K": {"best conducting": {"900 K": -405}, "second": {"900 K": -367}, "third": {"900 K": -299}}, "undoped_conductivity_over_relaxation_time_1e18_per_ohm_m_s": {"900 K": 0.00052}, "undoped_conductivity_over_relaxation_time_by_axis_1e18_per_ohm_m_s": {"best conducting": {"900 K": 0.00086}, "second": {"900 K": 0.0004}, "third": {"900 K": 0.0003}}, "undoped_carriers_of_each_sign_per_cm3": {"900 K": 4.2e+16}, "fermi_level_above_the_conduction_band_bottom_eV": {"300 K": [-0.13, -0.07, 0.0, 0.09], "600 K": [-0.32, -0.21, -0.08, 0.05], "900 K": [-0.56, -0.38, -0.2, -0.01]}, "conductivity_mass_in_electron_masses": {"300 K": [1.9, 1.9, 2.0, 2.5], "600 K": [2.6, 2.6, 2.7, 3.0], "900 K": [3.4, 3.4, 3.5, 3.7]}, "seebeck_mass_in_electron_masses": {"300 K": [3.1, 3.1, 3.1, 3.9], "600 K": [4.1, 4.1, 4.2, 4.7], "900 K": [4.6, 4.6, 4.6, 4.8]}, "highest_power_factor_over_relaxation_time_1e10_W_per_m_K2_s": {"300 K": 13, "600 K": 36, "900 K": 47}, "doping_at_that_power_factor_per_cm3": {"300 K": 1e+21, "600 K": 1e+21, "900 K": 1e+21}, "seebeck_coefficient_at_that_power_factor_microvolt_per_K": {"300 K": -108, "600 K": -196, "900 K": -247}, "gap_of_these_bands_eV": 1.65}, "ground_state": {"method": "r²SCAN+U", "program": "dft", "energy_above_hull_meV_per_atom": 0, "magnetic_order": "none"}, "notes_on_the_results": {"notes": ["The bands have a gap of 1.65 eV, against a gap of 1.65 eV without spin–orbit coupling.", "Within 0.3 eV of their bottom, the conduction bands have minima at a point near k = (0.17, 1, 0.37) (2 valleys), at the zone-boundary point k = (0, 1, 0.5) (one valley, 0.15 eV higher) and at a point near k = (0.46, 0, −0.2) (2 valleys, 0.26 eV higher). Here k is in the reciprocal axes of the conventional cell. Valleys with a barrier of under 15 meV between them count as one.", "The undoped values hang on the gap, and the coefficient above all on the assumption that electrons and holes have the same relaxation time. At 900 K they hold only for a perfect crystal, since a real one's defects can outnumber so few carriers. At 900 K the coefficient can be tens of μV/K off, since the sums count no state over 18 kT from the Fermi level. At 300 and 600 K the gap is too wide for the sums to give them.", "The highest power factor is sought among the dopings of 10¹⁷ to 10²¹ per cm³ that give the coefficient the carriers' own sign, and leave the Fermi level within 0.5 eV of the gap. At 300, 600 and 900 K it is still rising at one of those limits."]}, "run_times": {"this_property": ["r²SCAN+U+SOC single point with band energies, 2 runs (12 atoms, 96 k-points): 15 s (bands at 129 k-points) and 22 s (bands at 228 k-points) on 16 vCPUs (AMD EPYC).", "BoltzTraP2, band interpolation and Boltzmann transport (12 atoms, 11 bands, 317 irreducible k-points): 8 s on 4 vCPUs (AMD EPYC).", "BoltzTraP2, band interpolation and search for valleys (12 atoms, 11 bands, 317 irreducible k-points): 3 s on 4 vCPUs (AMD EPYC).", "Together these used 11 vCPU-minutes."]}}